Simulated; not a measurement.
{"formula": "Na2LiTaSe4", "space_group": "P-42m", "property": "relaxed structure and formation energy", "method": {"name": "r²SCAN+rVV10", "program": "dft"}, "notes": ["A learned potential took the relaxation's first steps, and DFT finished it. No distortion of lower symmetry was looked for, except any that an order of spins or orbitals brings, so the crystal may be unstable against one.", "The values with spin–orbit coupling rest on a further run, with no atom moved. All the others leave it out.", "The hull is built from a list of measured and predicted phases of these elements, in the same method. Most of those were relaxed by a learned potential and then loosely by DFT, which in a few left the potential's cell as it was.", "In our tests the cohesive energies of 22 transition metals missed by 0.4 eV per atom on average, and a compound carries its elements' errors in proportion.", "The formation energy is relative to bcc Na, bcc Li, bcc Ta and trigonal Se.", "Our list of phases has no other structure of this formula, so none was compared.", "The gap in r²SCAN+rVV10 is typically 20 to 30% too narrow, by our tests."], "values": {"formation_energy_eV_per_atom": -1.086, "energy_above_hull_meV_per_atom": 83, "cohesive_energy_eV_per_atom": 3.97, "band_gap_eV": 2.9, "gap_is_direct": false, "least_direct_gap_eV": 3.09, "density_g_per_cm3": 2.95, "volume_Å3_per_atom": 38.62, "magnetic_order": "none", "formation_energy_with_spin_orbit_eV_per_atom": -1.086, "band_gap_with_spin_orbit_eV": 2.88, "least_direct_gap_with_spin_orbit_eV": 3.05, "dimensions_of_bonding": 3, "is_polar": false, "nearest_neighbours_Å": {"Ta–Se": 2.4, "Li–Se": 2.58, "Na–Se": 2.92}, "neighbours": {"Na": "4 Se at 2.92 Å [NaSe₄, with angles of 85, 122 and 124°]", "Li": "4 Se at 2.58 Å and 2 Ta at 3.12 Å [LiSe₄ tetrahedron, angles 97 to 116°]", "Ta": "4 Se at 2.40 Å and 2 Li at 3.12 Å [TaSe₄ tetrahedron]", "Se": "1 Ta at 2.40 Å, 1 Li at 2.58 Å and 2 Na at 2.92 Å"}, "shortest_distances_of_other_pairs_Å": {"Na–Ta": 3.52}, "lowest_mixture_of_other_formulas": [{"formula": "Na3TaSe4", "space_group": "Fdd2", "share_of_atoms": 0.667, "formation_energy_eV_per_atom": -1.162, "structure_is_by_analogy": true}, {"formula": "Li3TaSe4", "space_group": "C2/c", "share_of_atoms": 0.333, "formation_energy_eV_per_atom": -1.181, "structure_is_by_analogy": true}], "energy_above_that_mixture_meV_per_atom": 83}, "structure": {"cell": {"a": 7.032, "c": 6.249}, "sites": [["Na", "2e", 0.5, 0, 0], ["Li", "1b", 0.5, 0.5, 0.5], ["Ta", "1d", 0.5, 0.5, 0], ["Se", "4n", 0.305, 0.305, 0.2273]], "relaxed_in": "r²SCAN+rVV10", "before_relaxation": {"source": "a calculated one from the Open Quantum Materials Database", "space_group": "P-42m", "cell": {"a": 7.025, "c": 6.228}, "sites": [["Na", "2e", 0.5, 0, 0], ["Li", "1b", 0.5, 0.5, 0.5], ["Ta", "1d", 0.5, 0.5, 0], ["Se", "4n", 0.3029, 0.3029, 0.2305]]}}, "notes_on_the_results": {"notes": ["Through its 4 Se, Na shares edges with 2 Ta, and corners with 4 Na (Na–Se–Na 117°) and 4 Li. Through its 4 Se, Li shares edges with 2 Ta, and corners with 8 Na. Through its 4 Se, Ta shares edges with 4 Na and 2 Li.", "The relaxed crystal is itself among the listed phases, one from OQMD.", "No moments survive from a start with parallel spins.", "The band gap is indirect, from M to Γ. The least direct gap lies at Γ."], "on_the_method": {"known_error": "On compounds with a large volume per atom in our tests, it missed measured formation enthalpies by 0.06 eV per atom and volumes by 1.7% on average. Its competing phases and elements may have used any of our builds. Put on one zero, their energies agreed within 0.13 meV per atom in nine of ten, but about one magnetic run in fifty ended in another state."}}, "run_times": {"relaxation_and_ground_state": ["The learned potential PET-MAD, first guess at the structure, which DFT may not use (8 atoms): 11 s on 4 vCPUs (AMD EPYC).", "r²SCAN+rVV10 single point, 2 runs (8 atoms): 9 s (24 k-points) and 19 s (36 k-points, spin-polarised) on 4 vCPUs (Intel Xeon).", "r²SCAN+rVV10 relaxation (8 atoms, 36 k-points, 5 steps): 23 s on 4 vCPUs (Intel Xeon).", "r²SCAN+rVV10 relaxation (8 atoms, 128 k-points, 2 steps): 13 s on 16 vCPUs (Intel Xeon).", "r²SCAN+rVV10 single point with band energies, 2 runs (8 atoms, 36 k-points): 20 s (bands at 24 k-points) and 37 s (bands at 43 k-points) on 4 vCPUs (Intel Xeon).", "r²SCAN+rVV10+SOC single point with band energies (8 atoms, 24 k-points, bands at 9 k-points): 14 s on 16 vCPUs (Intel Xeon).", "Together these used 15 vCPU-minutes."]}}